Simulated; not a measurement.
{"formula": "Ag6RhF12", "space_group": "R-3", "property": "plasma frequency and Fermi velocity", "method": {"name": "r²SCAN", "program": "The DFT code and BoltzTraP2 26.3.1", "known_error": "In our tests on 28 metals, its plasma frequencies missed the measured ones by 13% in the median and were mostly too high, most of all in the magnets Fe and FeSn, at 1.7 and 2.6 times the measured."}, "notes": ["BoltzTraP2 interpolated the bands from 1136 irreducible k-points. The sums over the Fermi surface are at 300 K, without spin–orbit coupling. The plasma frequency is Drude's, unscreened. All electrons are taken to have one mean free path λ, which isn't calculated. Correlations that make electrons heavier are left out.", "These are the figures of the magnetic order that is given, and can change much with that order.", "The remaining notes are on the crystal's structure and ground state.", "Without a U, r²SCAN can turn an insulating oxide or halide with moments into a metal.", "r²SCAN can give a metal moments that are too large, or that the real one lacks, and can choose the wrong order."], "caution": "The crystal's structure or ground state is in some doubt; see the notes after the results.", "structure": {"cell": {"a": 9.972, "c": 9.629}, "sites": [["Ag", "18f", 0.0417, 0.253, 0.6531], ["Rh", "3a", 0, 0, 0], ["F", "18f", 0.0196, 0.2263, 0.3952], ["F", "18f", 0.048, 0.1842, 0.8917]], "relaxed_in": "r²SCAN", "starting_structure": "a calculated one from the Alexandria database"}, "values": {"plasma_frequency_eV": 0.6, "rms_fermi_velocity_1e5_m_per_s": 0.89, "resistivity_times_mean_free_path_1e-16_ohm_m2": 128, "lowest_plasma_frequency_eV": 0.49, "highest_plasma_frequency_eV": 0.65, "resistivity_times_mean_free_path_along_best_axis_1e-16_ohm_m2": 112, "resistivity_times_mean_free_path_along_worst_axis_1e-16_ohm_m2": 183, "spin_polarisation_of_current_percent": -100}, "ground_state": {"method": "r²SCAN", "program": "dft", "energy_above_hull_meV_per_atom": 0, "magnetic_order": "ferromagnetic", "kind_of_order_is_decided_in_this_method": false}, "notes_on_the_results": {"notes": ["The plasma frequency is 0.65 eV in the ab plane and 0.49 along c, with a root mean square of 0.60.", "The resistivity times λ is 112 × 10⁻¹⁶ Ω m² in the ab plane and 183 along c, with a harmonic mean of 128.", "The mean plasma frequency is 0.00 eV for the majority spin and 0.60 eV for the minority spin, which add in squares. In these sums the two spins have 0.00 and 0.26 states per eV and atom. With one relaxation time, the current's spin polarisation is 100%, in favour of the minority spin.", "The remaining notes are on the crystal's structure and ground state.", "The magnetic order is undecided, since the lowest states are too close to rank with confidence.", "The Rh ions lie on a symmetry axis and, by a rough count from the net moment, may have their d level partly filled, and no run started from a Jahn–Teller distortion that alternates from ion to ion. So r²SCAN could have missed a gap that needs such a distortion, or an order of the orbitals or charges."]}, "run_times": {"this_property": ["r²SCAN single point with band energies, 11 runs (19 atoms, 324 k-points, spin-polarised): from 34 s (bands at 50 k-points) to 91 s (bands at 320 k-points) on 16 vCPUs (AMD EPYC), summing to 10 min.", "BoltzTraP2, band interpolation and Boltzmann transport, 4 runs (19 atoms, 13 bands): from 3 s (50 irreducible k-points) to 8 s (1,136 irreducible k-points) on 4 vCPUs (AMD EPYC), summing to 18 s.", "Together these used 2.8 vCPU-hours."]}}